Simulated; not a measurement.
{"series": "cyclo[C(CCH)CCHCHCHCH]* → cyclo[C(C)CCHCHCHCH]* + CH* on Mo(110)", "what_changes": "the layer that covers the face", "about": "These values are gathered from the members' own records, and the series may have further members that aren't given here. A pair of members is compared in the methods that have both. The methods disagree on it if two put it in opposite orders, each by more than any stated margin, and it's otherwise too close to tell if one is within that margin. Signs are counted likewise. A percentage is null where the mean size is within the margin. Agreement between methods doesn't show that they're right.", "quantities": [{"quantity": "the top above the reactants, in eV", "methods_and_checks": ["Plane-wave PAW DFT. rev-vdW-DF2 made the structures and vibrations, from starts that learned potentials proposed, and r²SCAN+rVV10, optB88-vdW and RPBE are single points on those structures. optB88-vdW is close kin to rev-vdW-DF2, so their agreement shows little. RPBE has no dispersion, so it binds large fragments too weakly, to the slab and to each other. A star marks what is adsorbed. Energies are electronic, with no zero-point energy unless they say so. PET-MAD ran with D3 dispersion. A covered cell keeps its whole layer, and no barrier to getting through that is counted. Against 15 barriers of small molecules on Ru, Rh, Ir and NiAl, derived from measurements (three are those of functionals that match molecular beams, one of them RPBE), the mean absolute error was 0.41 eV (46% of the mean size) in rev-vdW-DF2, 0.50 (55%) in r²SCAN+rVV10, 0.35 (39%) in optB88-vdW and 0.16 (18%) in RPBE. On average rev-vdW-DF2 put the 7 from the gas 0.56 eV (77%) too low, the 5 splittings on the surface 0.29 eV (31%) too low and the 3 recombinations 0.28 eV (22%) too high. In rev-vdW-DF2, 29 differences between them of over 0.2 eV (0.87 on average) were 58% off, and 86% had the right sign. So rev-vdW-DF2 missed our pass mark (0.2 eV and 25%, with differences under 50% off and 85% right in sign). RPBE met it. Trends between faces are barely tested. No measured case had a halogen, a precursor or a large ligand, or was on Mo or a silicide. That check is of clean faces. Among spectators only two values were checked, water's binding among O on Ru and CO's barrier to burning among O on Rh (with 0.44 of a layer, against the measured 0.5), and the mean absolute error was 0.18 eV (20% of the mean size) in rev-vdW-DF2, 0.33 (37%) in r²SCAN+rVV10, 0.18 (21%) in optB88-vdW and 0.27 (30%) in RPBE. These are too few for a pass."], "members": [{"member": "none", "rev-vdW-DF2": 1.12, "r²SCAN+rVV10": 1.16, "optB88-vdW": 1.12, "RPBE": 1.15}, {"member": "O*, 12 in the cell, or 10.7 a nm²", "note": "Its own record lists doubts. ", "rev-vdW-DF2": 1.4, "r²SCAN+rVV10": 1.46, "optB88-vdW": 1.41, "RPBE": 1.75}], "agreement": {"margin": 0.05, "all methods but RPBE": {"on_each_member's_sign": {"agree": 2, "disagree": 0}, "on_each_pair's_order": {"agree": 1, "disagree": 0}}, "all methods": {"on_each_member's_sign": {"agree": 2, "disagree": 0}, "on_each_pair's_order": {"agree": 1, "disagree": 0}}, "r²SCAN+rVV10 against rev-vdW-DF2": {"on_each_member's_sign": {"agree": 2, "disagree": 0}, "on_each_pair's_order": {"agree": 1, "disagree": 0}, "mean_difference": 0.05, "mean_absolute_difference_as_percent_of_the_mean_size": 4.0, "mean_absolute_difference_in_changes_between_members_as_percent_of_their_mean_size": 7.1}, "optB88-vdW against rev-vdW-DF2": {"on_each_member's_sign": {"agree": 2, "disagree": 0}, "on_each_pair's_order": {"agree": 1, "disagree": 0}, "mean_difference": 0.005, "mean_absolute_difference_as_percent_of_the_mean_size": 0.4, "mean_absolute_difference_in_changes_between_members_as_percent_of_their_mean_size": 3.6}, "RPBE against rev-vdW-DF2": {"on_each_member's_sign": {"agree": 2, "disagree": 0}, "on_each_pair's_order": {"agree": 1, "disagree": 0}, "mean_difference": 0.19, "mean_absolute_difference_as_percent_of_the_mean_size": 15.1, "mean_absolute_difference_in_changes_between_members_as_percent_of_their_mean_size": 114.3}}}]}